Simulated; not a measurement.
{"formula": "Rb3I2Cl", "space_group": "P-3m1", "property": "lattice thermal conductivity", "of": {"temperature_K": 300}, "method": {"name": "the phonons' Boltzmann equation with three-phonon, four-phonon and isotope scattering, and wave-like tunnelling between branches, on forces from r²SCAN+rVV10", "program": "The DFT code, phono3py 4.13 and FourPhonon 1.3, with our own scripts for the force constants", "known_error": "In our tests near 300 K, some in PBEsol, crystals that were too anharmonic for this method or had imaginary modes came out at 0.3 to 4 times the measured value."}, "notes": ["I and Cl are ordered here on sites with like surroundings, over which a real sample may mix them at random. The conductivity is the ordered model's. Scattering by disorder is left out, so the disordered alloy's may be several times lower, above all where it mixes unlike masses.", "An element's sites are numbered in the order in which the structure lists them.", "Wavevectors q are in the reciprocal axes of the conventional cell.", "The values leave out spin–orbit coupling.", "The remaining notes are on the crystal's structure and ground state.", "The gap of a halide in r²SCAN+rVV10 is typically 25 to 35% too narrow, by our tests.", "With spin–orbit coupling a gap in r²SCAN+rVV10 is usually too narrow, so it needn't be nearer the real one than the gap without."], "caution": "Some of these results are doubtful; see the notes after them.", "values": {"conductivity_W_per_m_K": null}, "structure": {"cell": {"a": 4.974, "c": 12.221}, "sites": [["Rb", "1a", 0, 0, 0], ["Rb", "2d", "1/3", "2/3", 0.3603], ["I", "2d", "1/3", "2/3", 0.8196], ["Cl", "1b", 0, 0, 0.5]], "relaxed_in": "r²SCAN+rVV10", "starting_structure": "a calculated one from the Open Quantum Materials Database"}, "ground_state": {"method": "r²SCAN+rVV10", "program": "dft", "energy_above_hull_meV_per_atom": 13, "magnetic_order": "none"}, "notes_on_the_results": {"notes": ["The conductivity isn't settled, since in displacements as large as thermal motion's at 300 K the cubic forces are 34.7% of the harmonic ones, and we trust force constants of the lattice at rest only up to 30%. Its phonons' widths are on average 5.1% of their frequencies. The fitted force constants give no imaginary phonon.", "The solution itself came to 1.01 W/(m K), as a mean over directions. That and the figures below may be far off, and count as no values. In our tests, crystals that were too anharmonic mostly came out at 0.4 to 0.9 times their measured conductivities, but CuI at 4 times. The force constants were fitted to the forces in 124 randomly displaced supercells, with Born charges found by perturbation theory with r²SCAN.", "By direction, the solution came to 0.96 W/(m K) in the plane of a and b, and 1.12 along c.", "The heat capacity is 0.94 MJ/(m³ K). In displacements as large as classical thermal motion's, the cubic forces are 35% of the harmonic ones. The strongest bonds set that figure, which says little of a loosely held atom. Over all the modes, most of which carry little heat, the phonons' widths are on average 5.1% of their frequencies, and would be 3.0% without four-phonon scattering. Four-phonon collisions make 19% of the scattering of those that carry the heat.", "Half of the heat is carried by phonons below 29 cm⁻¹, and nine tenths below 64, in a spectrum that reaches 145. Half is carried by free paths of over 8.9 nm, in modes that hold 5.1% of the heat capacity. Half is carried by phonons that are faster than 1.3 km/s, and half by those that live longer than 6.1 ps. These medians follow whichever modes still carry the heat, so more scattering can raise them.", "By frequency, in steps of 10 cm⁻¹ from zero, the shares of the heat are 9, 19, 23, 18, 14, 4, 6 and 4%, with 2% above 80. By branch, counted from the lowest at each wavevector, the first 6 carry 24, 23, 17, 9, 9 and 5%, and the other 12 together 13%.", "These are the 8 modes with the largest shares of the heat on this mesh of 2,023 wavevectors, each with its number of equivalent wavevectors, its frequency, speed and lifetime, and their joint share: branch 3 at q = (0, 0, 1/7), ×2, 9 cm⁻¹, 2.2 km/s, 95 ps, 1.5%; branch 1 at q = (1/17, 0, 1/7), ×6, 6 cm⁻¹, 1.0 km/s, 140 ps, 1.3%; branch 2 at q = (1/17, 0, 0), ×6, 8 cm⁻¹, 2.2 km/s, 25 ps, 1.2%; branch 2 at q = (1/17, 0, 1/7), ×6, 6 cm⁻¹, 1.1 km/s, 130 ps, 1.2%; branch 3 at q = (1/17, 0, 0), ×6, 12 cm⁻¹, 3.1 km/s, 11 ps, 1.1%; branch 1 at q = (0, 1/17, 1/7), ×6, 7 cm⁻¹, 2.1 km/s, 27 ps, 1.0%; branch 1 at q = (1/17, 1/17, 1/7), ×12, 11 cm⁻¹, 2.0 km/s, 16 ps, 0.9%; branch 1 at q = (1/17, 1/17, 2/7), ×12, 11 cm⁻¹, 1.3 km/s, 42 ps, 0.9%. The modes nearest Γ also stand for the longer waves that the mesh misses, so their shares, and those of the lowest frequencies, depend on the mesh. The four-phonon rates are sampled at random, so the lifetime and share of a mode that is scattered mostly that way can be far off.", "It would be 26% higher without four-phonon scattering, the same with one isotope of each element, and 3% lower by relaxation times, which treat every collision as resisting the flow. Tunnelling between modes gives 12% of it, or 0.13 W/(m K), which is left out of the shares of the heat above. Our own correction for the longest sound waves, which phono3py's mesh samples poorly, gives 4% of the conductivity. In grains of 100 nm, whose walls scatter every phonon, it is 0.89 W/(m K), or 88% as much. That includes 0.13 W/(m K) of tunnelling, which was calculated again with the walls' scattering added to the modes' widths. Of the heat in those grains, tunnelling aside, half is carried below 32 cm⁻¹ and nine tenths below 66, and the lowest three branches carry 60%. With tunnelling, the conductivity within such a grain is 0.86 W/(m K) along a, 0.86 along b and 0.94 along c. Tunnelling isn't calculated again for the mean values without four-phonon scattering and with one isotope of each element, but is held at 0.13 W/(m K).", "By the fitted force constants, the lowest optical mode at Γ is 44 cm⁻¹, moving the atoms mostly perpendicular to c, with 68% of its kinetic energy on I and 32% on Rb (32% on Rb2); and the lowest mode of the waves that double the cell, at A, is 24 cm⁻¹, moving the atoms mostly perpendicular to c, with 61% of its kinetic energy on I and 39% on Rb (27% on Rb1 and 13% on Rb2). Under 40 cm⁻¹ the fit can be off by tens of cm⁻¹, and can hide a weak instability. A mode can be low because its atoms are heavy, so these shares needn't show which atom is held most loosely.", "At 300 K its phonons are strongly damped. Heat then also shifts their frequencies, which is left out, and can change the value by a third or more.", "A separate calculation of its harmonic spectrum, by frozen waves, found no imaginary mode at its own wavevectors."]}, "run_times": {"this_property": ["Drawing of randomly displaced supercells: 1 s on 4 vCPUs (AMD EPYC).", "r²SCAN+rVV10 single point, 126 runs: from 5 s (18 atoms, 4 k-points) to 12 s (30 atoms, 3 k-points) on 4 vCPUs (AMD EPYC), summing to 17 min.", "r²SCAN+rVV10 single point, 2 runs (30 atoms, 2×2×2 k-mesh): 6 to 13 s each on 16 vCPUs.", "r²SCAN DFPT permittivity and Born charges with their ground state (6 atoms, 50 k-points, further k-points of its own for the field's response): 11 s on 4 vCPUs (AMD EPYC).", "phono3py and FourPhonon, phonon Boltzmann transport with three-phonon scattering and randomly sampled four-phonon processes, after a fit of force constants to given forces (6 atoms, 2,023 three-phonon q-points): 2.3 min on 16 vCPUs (Intel Xeon).", "Together these used 1.8 vCPU-hours."]}}